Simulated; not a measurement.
{"formula": "MgBe2Se3", "space_group": "Cc", "property": "band gap", "method": {"name": "HSE06, without phonons or spin–orbit coupling, but for the values that name the coupling", "program": "dft", "known_error": "In our tests on 150 semiconductors to which it gave 1 to 4 eV, HSE06 missed the measured gap by 0.3 eV on average, and was up to about 1 eV too narrow in ionic ones."}, "notes": ["The change that spin–orbit coupling makes to the gap is from HSE06 made self-consistent with it.", "In our tests on 16 gaps under 4 eV, HSE06 with the coupling was 0.2 eV narrower than measured on average, and it can be 1 eV narrower in an ionic crystal.", "Coordinates of k are in the reciprocal axes of the conventional cell."], "values": {"band_gap_eV": 3.55, "gap_type": "indirect", "valence_top_at": "Γ", "conduction_bottom_at": "zone-boundary point k = (0, 1, 0)", "least_direct_gap_eV": 3.85, "least_direct_gap_at": "zone-boundary point k = (0, 1, 0)", "band_gap_with_spin_orbit_eV": 3.43, "least_direct_gap_with_spin_orbit_eV": 3.84}, "structure": {"cell": {"a": 6.624, "b": 11.589, "c": 6.565, "beta": 108.44}, "sites": [["Mg", "4a", 0, 0.0877, 0], ["Be", "4a", 0.0024, 0.4167, 0.9946], ["Be", "4a", 0.4961, 0.2431, 0.9937], ["Se", "4a", 0.3549, 0.3986, 0.0964], ["Se", "4a", 0.3594, 0.2315, 0.6274], ["Se", "4a", 0.4054, 0.0803, 0.1305]], "relaxed_in": "r²SCAN", "starting_structure": "a calculated one from the Alexandria database"}, "ground_state": {"method": "r²SCAN", "program": "dft", "energy_above_hull_meV_per_atom": 51, "band_gap_eV": 3.18, "magnetic_order": "none"}, "run_times": {"this_property": ["HSE06 single point with band energies (12 atoms, 3×3×3 k-mesh, bands at 2 k-points): 14 s on 16 vCPUs (AMD EPYC 9R45).", "r²SCAN+SOC single point with band energies (12 atoms, 3×3×3 k-mesh, with a search for the band edges over many further k-points): 11 s on 16 vCPUs (AMD EPYC).", "HSE06+SOC single point with band energies (12 atoms, 3×3×3 k-mesh, bands at 1 k-point): 3.0 min on 16 vCPUs (AMD EPYC).", "Together these used 55 vCPU-minutes."]}}